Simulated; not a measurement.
{"formula": "Rb3Co2F7", "space_group": "I4/mmm", "property": "relaxed structure and formation energy", "method": {"name": "r²SCAN+U (U = 2.3 eV on Co)", "program": "our DFT code", "known_error": "On oxides and halides with a U in our tests, it missed measured formation enthalpies by 0.03 eV per atom and volumes by 1% on average. Its competing phases and elements may have used any of our builds. Put on one zero, their energies agreed within 0.13 meV per atom in nine of ten, but about one magnetic run in fifty ended in another state."}, "notes": ["A learned potential took the relaxation's first steps, and DFT finished it. No distortion of lower symmetry was looked for, except any that an order of spins or orbitals brings, so the crystal may be unstable against one.", "The hull is built from a list of measured and predicted phases of these elements, in the same method. Most of those were relaxed by a learned potential and then loosely by DFT, which in a few left the potential's cell as it was.", "The energies of the metals with a U, and of O₂, F₂ and Cl₂, each have a shift that is fitted to measured formation enthalpies.", "In our tests on fluorides of Cr and Co, the method favoured the metal's higher valence by about 0.2 eV per metal atom, which bears on the energy above the hull.", "A label such as Rb1 counts that element's sites, in the structure's order.", "The formation energy is relative to bcc Rb, Co's fitted energy and F₂'s fitted energy.", "Our list of phases has no other structure of this formula, so none was compared.", "Its gap is called direct or indirect in the zone of the magnetic cell, which is twice as large as the crystal's primitive cell and folds its bands.", "In our tests on five chlorides and bromides, the gap in r²SCAN with a U was up to 1.5 eV too narrow. We have tested no fluoride, whose gap may be several eV too narrow.", "r²SCAN+U can choose the wrong magnetic order, or give one to a crystal that really has none."], "caution": "Some of these results are doubtful; see the notes after them.", "structure": {"cell": {"a": 4.131, "c": 21.954}, "sites": [["Rb", "2a", 0, 0, 0], ["Rb", "4e", 0, 0, 0.1848], ["Co", "4e", 0, 0, 0.406], ["F", "2b", 0, 0, 0.5], ["F", "4e", 0, 0, 0.3137], ["F", "8g", 0, 0.5, 0.0937]], "relaxed_in": "r²SCAN+U (U = 2.3 eV on Co)", "before_relaxation": {"source": "a calculated one from the Alexandria database", "space_group": "I4/mmm", "cell": {"a": 4.204, "c": 22.205}, "sites": [["Rb", "2a", 0, 0, 0], ["Rb", "4e", 0, 0, 0.1846], ["Co", "4e", 0, 0, 0.4057], ["F", "2b", 0, 0, 0.5], ["F", "4e", 0, 0, 0.3138], ["F", "8g", 0, 0.5, 0.0939]]}}, "values": {"formation_energy_eV_per_atom": -2.726, "energy_above_hull_meV_per_atom": 0, "band_gap_eV": 3.93, "gap_is_direct": true, "least_direct_gap_eV": 3.93, "density_g_per_cm3": 4.5, "volume_Å3_per_atom": 15.61, "magnetic_order": "antiferromagnetic", "kind_of_order_is_decided_in_this_method": true, "net_moment_μB_per_formula_unit": 0.0, "dimensions_of_bonding": 3, "is_polar": false, "nearest_neighbours_Å": {"Co–F": 2.03, "Rb–F": 2.83}, "neighbours": {"Rb1": "12 F (8 at 2.91 and 4 at 2.92 Å) [RbF₁₂ cuboctahedron]", "Rb2": "9 F (1 at 2.83, 4 at 2.88 and 4 at 2.92 Å)", "Co": "6 F (1 at 2.03, 1 at 2.06 and 4 at 2.07 Å) [CoF₆ octahedron]", "F1": "2 Co at 2.06 Å (180° apart) and 4 Rb at 2.92 Å", "F2": "1 Co at 2.03 Å and 5 Rb (1 at 2.83 and 4 at 2.92 Å)", "F3": "2 Co at 2.07 Å (180° apart) and 4 Rb (2 at 2.88 and 2 at 2.91 Å)"}, "shortest_distances_of_other_pairs_Å": {"Rb–Co": 3.54}, "lowest_mixture_of_other_formulas": [{"formula": "Rb2CoF4", "space_group": "I4/mmm", "share_of_atoms": 0.583, "formation_energy_eV_per_atom": -2.758, "structure_is_from": "the Materials Project"}, {"formula": "RbCoF3", "space_group": "Pm-3m", "share_of_atoms": 0.417, "formation_energy_eV_per_atom": -2.68, "structure_is_by_analogy": true}], "energy_above_that_mixture_meV_per_atom": 0}, "repeats": [{"of": "relaxation and ground state", "report": ["It gave no result. VASP couldn't repeat the calculation. The electrons did not reach self-consistency."], "run_times": {"this_calculation": ["The learned potential PET-OMat, finite-difference Hessian to precondition DFT's relaxation (24 atoms): 8 s on 4 vCPUs (AMD EPYC)."]}}], "notes_on_the_results": {"notes": ["Through its 6 F, Co shares corners with 5 Co (Co–F–Co 180°). That count leaves out Rb.", "Occupations of the d shells' natural orbitals, out of 1 for each spin, with U = 2.3 eV on Co: Co, majority 1.00 × 4, 0.99 and minority 1.00 × 2, 0.09, 0.08, 0.03.", "The electrons with a U may settle in several states, and this is the lowest that a search found in this cell. The orbitals with a U have less symmetry than the starting structure, and the atoms were free to follow."]}, "run_times": {"relaxation_and_ground_state": ["The learned potential PET-OMat, first guess at the structure, which DFT may not use (12 atoms): 7 s on 4 vCPUs (Intel Xeon).", "Our DFT code, r²SCAN+U single point (12 atoms, 49 k-points, spin-polarised): 32 s on 4 vCPUs (Intel Xeon).", "Our DFT code, r²SCAN+U search for the lowest filling of the orbitals, 3 runs (spin-polarised, light settings): from 15 s (24 atoms, 9 k-points) to 5.1 min (12 atoms, 25 k-points) on 4 vCPUs, summing to 8.2 min.", "Our DFT code, r²SCAN+U single point, 10 runs (12 atoms): from 8 s (60 k-points, light settings) to 44 s (60 k-points, spin-polarised) on 4 vCPUs, summing to 3.1 min.", "Our DFT code, r²SCAN+U single point, 12 runs (24 atoms, spin-polarised, light settings): from 6 s (30 k-points) to 16 s (36 k-points) on 16 vCPUs, summing to 1.9 min.", "Our DFT code, r²SCAN+U relaxation (12 atoms, 49 k-points, spin-polarised, 5 steps): 21 s on 4 vCPUs (AMD EPYC).", "Our DFT code, r²SCAN+U relaxation, 4 runs (spin-polarised): from 10 s (12 atoms, 60 k-points, 3 steps) to 77 s (24 atoms, 112 k-points, 4 steps) on 16 vCPUs (AMD EPYC), summing to 1.9 min.", "Our DFT code, r²SCAN+U single point with band energies, 2 runs (24 atoms, 112 k-points, spin-polarised): 65 s (bands at 108 k-points) and 94 s (bands at 44 k-points) on 16 vCPUs.", "Together these used 2.5 vCPU-hours."]}}